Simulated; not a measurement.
{"formula": "BaYb2Mo4O16", "space_group": "C2/c", "property": "relaxed structure and formation energy", "method": {"name": "r²SCAN", "program": "dft", "known_error": "On oxides and halides in our tests, it missed measured formation enthalpies by 0.07 eV per atom and volumes by 1% on average. Its competing phases and elements may have used any of our builds. Put on one zero, their energies agreed within 0.13 meV per atom in nine of ten, but about one magnetic run in fifty ended in another state."}, "notes": ["A learned potential took the relaxation's first steps, and DFT finished it. No distortion of lower symmetry was looked for, except any that an order of spins or orbitals brings, so the crystal may be unstable against one.", "The values with spin–orbit coupling rest on a further run, with no atom moved and the spins started along c. All the others leave it out.", "The hull is built from a list of measured and predicted phases of these elements, in the same method. Most of those were relaxed by a learned potential and then loosely by DFT, which in a few left the potential's cell as it was.", "In our tests the cohesive energies of 22 transition metals missed by 0.4 eV per atom on average, and a compound carries its elements' errors in proportion.", "A label such as Mo1 counts that element's sites, in the structure's order.", "The formation energy is relative to bcc Ba, fcc Yb, bcc Mo and O₂ molecules.", "Our list of phases has no other structure of this formula, so none was compared.", "r²SCAN binds trivalent Yb too weakly, by about 0.6 eV for each Yb atom beyond its usual error, and divalent YbCl₂ by 0.4, in our tests against measurement. It also puts Yb's filled 4f levels too high, which narrows the gap of a compound of divalent Yb or closes it.", "Beside the open 4f shell of trivalent Ce, Eu or Yb, the gap in r²SCAN usually opens at the 4f levels, and was 4 to 8 times too narrow in our tests on five oxides.", "r²SCAN can choose the wrong magnetic order, or give one to a crystal that really has none."], "caution": "Some of these results are doubtful; see the notes after them.", "structure": {"cell": {"a": 5.176, "b": 12.404, "c": 19.486, "beta": 92.09}, "sites": [["Ba", "4e", 0, 0.0328, 0.25], ["Yb", "8f", 0.0028, 0.1482, 0.4689], ["Mo", "8f", 0.0016, 0.2567, 0.8548], ["Mo", "8f", 0.0142, 0.4415, 0.0897], ["O", "8f", 0.1237, 0.418, 0.3331], ["O", "8f", 0.1341, 0.1346, 0.8296], ["O", "8f", 0.165, 0.3292, 0.0432], ["O", "8f", 0.1774, 0.2368, 0.5657], ["O", "8f", 0.2058, 0.302, 0.7099], ["O", "8f", 0.2289, 0.4485, 0.6013], ["O", "8f", 0.2353, 0.1505, 0.1305], ["O", "8f", 0.2422, 0.0167, 0.5337]], "relaxed_in": "r²SCAN", "before_relaxation": {"source": "a calculated one from the Materials Project", "space_group": "C2/c", "cell": {"a": 5.281, "b": 12.799, "c": 19.835, "beta": 91.64}, "sites": [["Ba", "4e", 0, 0.033, 0.25], ["Yb", "8f", 0.004, 0.1481, 0.4696], ["Mo", "8f", 0.0021, 0.2587, 0.8542], ["Mo", "8f", 0.0126, 0.4413, 0.0894], ["O", "8f", 0.1255, 0.4161, 0.3308], ["O", "8f", 0.1338, 0.1353, 0.8273], ["O", "8f", 0.1611, 0.3309, 0.0461], ["O", "8f", 0.1694, 0.2383, 0.568], ["O", "8f", 0.2073, 0.3047, 0.7103], ["O", "8f", 0.2271, 0.4513, 0.6018], ["O", "8f", 0.2388, 0.1508, 0.1335], ["O", "8f", 0.2483, 0.0166, 0.5352]]}}, "values": {"formation_energy_eV_per_atom": -2.632, "energy_above_hull_meV_per_atom": 0, "cohesive_energy_eV_per_atom": 5.85, "band_gap_eV": 0.78, "gap_is_direct": true, "least_direct_gap_eV": 0.78, "density_g_per_cm3": 5.97, "volume_Å3_per_atom": 13.59, "magnetic_order": "ferromagnetic", "kind_of_order_is_decided_in_this_method": false, "net_moment_μB_per_formula_unit": 2.0, "formation_energy_with_spin_orbit_eV_per_atom": -2.641, "band_gap_with_spin_orbit_eV": 0.77, "dimensions_of_bonding": 3, "is_polar": false, "nearest_neighbours_Å": {"Mo–O": 1.71, "Yb–O": 2.26, "Ba–O": 2.65}, "neighbours": {"Ba": "10 O at 2.65 to 3.18 Å", "Yb": "8 O at 2.26 to 2.42 Å [YbO₈ triangular dodecahedron]", "Mo1 and Mo2": "4 O at 1.71 to 1.85 Å [MoO₄ tetrahedron, angles 104 to 120°]", "O1, O2 and O5": "1 Mo at 1.71 to 1.74 Å and 1 Ba at 2.65 to 2.95 Å", "O3, O4 and O8": "1 Mo at 1.83 to 1.85 Å and 2 Yb at 2.30 to 2.42 Å", "O6 and O7": "1 Mo at 1.77 to 1.80 Å, 1 Yb at 2.26 to 2.32 Å and 1 Ba at 3.04 to 3.18 Å"}, "shortest_distances_of_other_pairs_Å": {"Yb–Mo": 3.56, "Mo–Mo": 3.65, "Yb–Yb": 3.76}, "lowest_mixture_of_other_formulas": [{"formula": "Yb2Mo3O12", "space_group": "C2/c", "share_of_atoms": 0.739, "formation_energy_eV_per_atom": -2.578, "structure_is_by_analogy": true}, {"formula": "BaMoO4", "space_group": "I4_1/a", "share_of_atoms": 0.261, "formation_energy_eV_per_atom": -2.761, "structure_is_from": "the Materials Project"}], "energy_above_that_mixture_meV_per_atom": -6}, "notes_on_the_results": {"notes": ["The lowest orders that were compared lie within 1 meV per magnetic atom of each other, so in this method the crystal would order only below about 10 K, if at all, unless other pairs of spins couple more strongly.", "Through its 10 O, Ba shares edges with 2 Yb, and corners with 10 Mo. Through its 8 O, Yb shares edges with 1 Ba and 3 Yb, and corners with 8 Mo. Through its 4 O, Mo1 shares corners with 3 Ba and 3 Yb. Through its 4 O, Mo2 shares corners with 2 Ba and 5 Yb.", "The relaxed crystal is itself among the listed phases, one from the Materials Project, and the Materials Project or the COD lists a sample in its space group.", "The magnetic order is undecided, since the lowest states are too close to rank with confidence.", "The band gap is direct, at a point near k = (0, 0.56, 0). Both edges of the gap belong to the minority spin. The conduction bands are as low at Γ, to within 0.01 eV. Here k is in the reciprocal axes of the conventional cell."]}, "run_times": {"relaxation_and_ground_state": ["The learned potential PET-MAD, first guess at the structure, which DFT may not use (46 atoms): 16 s on 4 vCPUs (Intel Xeon).", "r²SCAN single point, 23 runs: from 13 s (46 atoms, 24 k-points, light settings) to 2.7 min (46 atoms, 75 k-points, spin-polarised) on 16 vCPUs (AMD EPYC), summing to 20 min.", "r²SCAN relaxation (46 atoms, 40 k-points, spin-polarised, 8 steps): 1.9 min on 16 vCPUs (AMD EPYC).", "r²SCAN single point with band energies, 3 runs (46 atoms, spin-polarised): from 44 s (24 k-points, bands at 14 k-points) to 1.9 min (75 k-points, bands at 78 k-points) on 16 vCPUs (AMD EPYC), summing to 3.9 min.", "r²SCAN+SOC single point with band energies (46 atoms, 24 k-points, bands at 14 k-points): 3.0 min on 16 vCPUs (AMD EPYC).", "Together these used 7.8 vCPU-hours."]}}